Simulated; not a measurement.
{"formula": "RuBi4Br2", "space_group": "C2/m", "property": "electric field gradients and quadrupole couplings", "method": {"name": "r²SCAN+rVV10", "program": "dft", "known_error": "In our tests on 74 crystals, 83 quadrupole couplings of various elements lay typically 10% from the measured ones, and within 25% four times in five, though small ones can be far off."}, "notes": ["The gradients are for atoms at rest. Vzz is the tensor's principal value of largest size. A coupling is the size of eQVzz/h, for the isotope's tabulated quadrupole moment Q (Stone, IAEA, INDC(NDS)-0833, 2021, and for Bi arXiv:2503.19488). A site's number counts its element's sites in the structure's order. The gradients are calculated with harder PAW data than usual, which can change the gradients at elements other than Bi by about a tenth.", "Spin–orbit coupling is left out, which can move the gradients at and beside Bi. In our tests it moved some heavy elements' by next to nothing, and Bi's in Bi₂Se₃ by over half.", "The remaining notes are on the crystal's structure and ground state.", "The ground state's two gaps alone don't show whether spin–orbit coupling has inverted the bands.", "Without spin–orbit coupling, the gap in r²SCAN+rVV10 of a compound of Pb, Bi or Po can be far wider than the real one, as it is in PbTe and Bi₂Te₃."], "structure": {"cell": {"a": 15.911, "b": 6.766, "c": 10.589, "beta": 129.49}, "sites": [["Ru", "4g", 0, 0.2092, 0], ["Bi", "4i", 0.0874, 0, 0.2843], ["Bi", "4i", 0.1723, 0, 0.0632], ["Bi", "4i", 0.3366, 0, 0.7788], ["Bi", "4i", 0.444, 0, 0.1377], ["Br", "4i", 0.1035, 0, 0.7274], ["Br", "4i", 0.3252, 0, 0.4288]], "relaxed_in": "r²SCAN+rVV10", "starting_structure": "a calculated one from the Materials Project"}, "values": {"sites": {"Ru": {"Vzz_1e21_V_per_m2": -3.69, "asymmetry": 0.51, "isotope": "101Ru", "quadrupole_coupling_size_MHz": 41.0, "highest_NQR_line_MHz": 11.8}, "Bi1": {"Vzz_1e21_V_per_m2": 123, "asymmetry": 0.44, "Vzz_axis": "towards a neighbouring Br", "isotope": "209Bi", "quadrupole_coupling_size_MHz": 1255, "highest_NQR_line_MHz": 206}, "Bi2": {"Vzz_1e21_V_per_m2": 120, "asymmetry": 0.45, "Vzz_axis": "towards a neighbouring Br", "isotope": "209Bi", "quadrupole_coupling_size_MHz": 1229, "highest_NQR_line_MHz": 201}, "Bi3": {"Vzz_1e21_V_per_m2": 42.7, "asymmetry": 0.19, "Vzz_axis": "at 85° to its shortest bond (to Ru)", "isotope": "209Bi", "quadrupole_coupling_size_MHz": 436, "highest_NQR_line_MHz": 72.4}, "Bi4": {"Vzz_1e21_V_per_m2": 26.6, "asymmetry": 0.64, "Vzz_axis": "at 85° to its shortest bond (to Ru)", "isotope": "209Bi", "quadrupole_coupling_size_MHz": 272, "highest_NQR_line_MHz": 43.7}, "Br1": {"Vzz_1e21_V_per_m2": 19.9, "asymmetry": 0.78, "isotope": "79Br", "quadrupole_coupling_size_MHz": 148, "highest_NQR_line_MHz": 81.3}, "Br2": {"Vzz_1e21_V_per_m2": 19.0, "asymmetry": 0.69, "isotope": "79Br", "quadrupole_coupling_size_MHz": 142, "highest_NQR_line_MHz": 76.2}}}, "ground_state": {"method": "r²SCAN+rVV10", "program": "dft", "energy_above_hull_meV_per_atom": 0, "magnetic_order": "none"}, "notes_on_the_results": {"notes": ["By Löwdin's projections, Bi1's p orbital along the axis of Vzz holds 0.62 electrons, and the two across it 1.05 each on average; Bi2's p orbital along the axis of Vzz holds 0.63 electrons, and the two across it 1.05 each on average; Bi3's p orbital along the axis of Vzz holds 0.85 electrons, and the two across it 1.04 each on average. These counts move charge from anions to cations, so they compare only between sites with like neighbours, and to about 0.03 electron. In our tests such counts followed large changes of a gradient, but not always those of about 10%."]}, "run_times": {"this_property": ["r²SCAN+rVV10 single point with electric field gradients (14 atoms, 96 k-points, 800 eV cutoff): 61 s on 16 vCPUs (AMD EPYC).", "r²SCAN+rVV10 single point (14 atoms, 96 k-points): 20 s on 16 vCPUs (AMD EPYC).", "Together these used 22 vCPU-minutes."]}}